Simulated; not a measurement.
{"formula": "Y6AuZn5", "space_group": "Cmmm", "property": "Bader charges", "method": {"name": "r²SCAN, with Bader's analysis of the density", "program": "our DFT code", "known_error": "In our tests on over 100 crystals, our DFT code's and VASP's mean charges of an element differed by 0.01 e in the median, and by about 0.3 e at most, in perchlorates, where our DFT code's match a calculation with all the electrons."}, "notes": ["Sites are numbered by element in the order of the structure's list, and are given only where an element's atoms differ by 0.05 e or more.", "A Bader charge is not an oxidation state: in a salt it's usually smaller, and in an alloy it also counts how the atoms share the space.", "Our own script averages the atoms' charges, and gives any maximum of the density on a bond between two like atoms of a non-metal or metalloid to those atoms.", "Electrons between the atoms, as in an electride, count as an atom's unless the density has a maximum there.", "The values leave out spin–orbit coupling."], "values": {"mean_charges_e": {"Y": 1.53, "Au": -2.12, "Zn": -1.42}, "charges_of_unlike_sites_e": {"Zn1": -1.41, "Zn2": -1.36, "Zn3": -1.48}, "mean_basin_volumes_Å3": {"Y": 17.2, "Au": 33.4, "Zn": 27.1}}, "structure": {"cell": {"a": 5.052, "b": 15.144, "c": 7.119}, "sites": [["Y", "4k", 0, 0, 0.2494], ["Y", "8n", 0, 0.3337, 0.2507], ["Au", "2b", 0.5, 0, 0], ["Zn", "2c", 0.5, 0, 0.5], ["Zn", "4i", 0, 0.1723, 0], ["Zn", "4j", 0, 0.1679, 0.5]], "relaxed_in": "r²SCAN", "starting_structure": "a calculated one from the Alexandria database"}, "ground_state": {"method": "r²SCAN", "program": "our DFT code", "energy_above_hull_meV_per_atom": 6, "magnetic_order": "none"}, "run_times": {"this_property": ["Our DFT code, r²SCAN single point with Bader charges (12 atoms, 320 k-points): 17 s on 16 vCPUs (AMD EPYC)."]}}